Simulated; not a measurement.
{"formula": "Rb3TlNp2Te6", "space_group": "C2/m", "property": "electric field gradients and quadrupole couplings", "method": {"name": "r²SCAN+rVV10", "program": "dft", "known_error": "In our tests on 74 crystals, none a known magnet or with a U, 83 quadrupole couplings lay typically 10% from the measured ones, but small ones can be far off, and in four salts with nearly degenerate d orbitals Fe's Mössbauer splittings were mostly 1.6 to 3 times too large."}, "notes": ["The gradients are for atoms at rest. Vzz is the tensor's principal value of largest size. A coupling is the size of eQVzz/h, for the isotope's tabulated quadrupole moment Q (Stone, IAEA, INDC(NDS)-0833, 2021). A site's number counts its element's sites in the structure's order.", "Spin–orbit coupling is left out, which can move the gradients at and beside Tl, Np and Te. In our tests it moved some heavy elements' by next to nothing, and Bi's in Bi₂Se₃ by over half.", "We haven't compared a gradient at Tl with measurement, so the known error doesn't cover it.", "The gradients are those of the magnetic state, whose order, uneven filling of the orbitals or slight distortion can give a site a gradient or an asymmetry that the structure's symmetry forbids. Where it makes a site's atoms differ, the largest is given. An NQR line leaves out the hyperfine field of that order, which would split it.", "The remaining notes are on the crystal's structure and ground state.", "A partly filled 5f shell has several states in r²SCAN, and a calculation can end in one that is up to 0.1 eV per atom above the lowest, with another gap and another ranking of the magnetic orders. In our tests, r²SCAN's volumes for metals with moments on uranium, plutonium or americium ran from 6% too small to 15% too large.", "The ground state's moments on neptunium are the spins alone, without the orbital moments that spin–orbit coupling brings. The real moments on neptunium, and their order, may be quite different, and in many such metals they vanish.", "DFT can miss strong correlation in the 5f bands of neptunium, so the real states at the Fermi level may be quite different.", "The ground state's two gaps alone don't show whether spin–orbit coupling has inverted the bands.", "r²SCAN+rVV10 can give a metal moments that are too large, or that the real one lacks, and can choose the wrong order."], "caution": "Some of these results are doubtful; see the notes after them.", "structure": {"cell": {"a": 8.014, "b": 13.83, "c": 8.806, "beta": 107.46}, "sites": [["Rb", "2a", 0, 0, 0], ["Rb", "4g", 0, 0.3442, 0], ["Tl", "2d", 0, 0.5, 0.5], ["Np", "4h", 0, 0.168, 0.5], ["Te", "4i", 0.21, 0, 0.7011], ["Te", "8j", 0.2513, 0.1791, 0.2931]], "relaxed_in": "r²SCAN+rVV10", "starting_structure": "a calculated one from the Alexandria database"}, "values": {"sites": {"Rb1": {"Vzz_1e21_V_per_m2": -4.07, "asymmetry": 0.2, "Vzz_axis": "along c", "isotope": "87Rb", "quadrupole_coupling_size_MHz": 13.1, "highest_NQR_line_MHz": 6.61}, "Rb2": {"Vzz_1e21_V_per_m2": -3.4, "asymmetry": 0.08, "Vzz_axis": "at 41° to its shortest bond (to Te)", "isotope": "87Rb", "quadrupole_coupling_size_MHz": 11.0, "highest_NQR_line_MHz": 5.49}, "Tl": {"Vzz_1e21_V_per_m2": -1.66, "asymmetry": 0.59}, "Np": {"Vzz_1e21_V_per_m2": null}, "Te1": {"Vzz_1e21_V_per_m2": -9.07, "asymmetry": 0.44}, "Te2": {"Vzz_1e21_V_per_m2": -8.76, "asymmetry": 0.43}}}, "ground_state": {"method": "r²SCAN+rVV10", "program": "dft", "energy_above_hull_meV_per_atom": 39, "magnetic_order": "ferromagnetic", "kind_of_order_is_decided_in_this_method": false}, "notes_on_the_results": {"notes": ["In 10²¹ V/m², Vzz comes out as +1.77 (asymmetry 0.93) at Np. That isn't given as a value, since the f shell may be partly filled, and this calculation can't be relied on for which of its orbitals are filled.", "At Tl, Te1 and Te2, a coarser mesh of k-points may change the gradient by up to a quarter, or by 0.04 × 10²¹ V/m² where it is small.", "Where the asymmetry is near 1, Vzz's sign and axis say little.", "The remaining notes are on the crystal's structure and ground state.", "The magnetic order is undecided, since the lowest states are too close to rank with confidence."]}, "run_times": {"this_property": ["r²SCAN+rVV10 single point with electric field gradients, 2 runs (12 atoms, spin-polarised): 3.3 min (192 k-points) and 4.7 min (448 k-points) on 16 vCPUs (Intel Xeon)."]}}